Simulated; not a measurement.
{"formula": "Co5Ni", "space_group": "Cmmm", "property": "plasma frequency and Fermi velocity", "method": {"name": "r²SCAN", "program": "The DFT code and BoltzTraP2 26.3.1", "known_error": "In our tests on 28 metals, its plasma frequencies missed the measured ones by 13% in the median and were mostly too high, most of all in the magnets Fe and FeSn, at 1.7 and 2.6 times the measured."}, "notes": ["BoltzTraP2 interpolated the bands from 516 irreducible k-points. The sums over the Fermi surface are at 300 K, without spin–orbit coupling. The plasma frequency is Drude's, unscreened. All electrons are taken to have one mean free path λ, which isn't calculated. Correlations that make electrons heavier are left out.", "These are the figures of the magnetic order that is given, and can change much with that order.", "The remaining notes are on the crystal's structure and ground state.", "r²SCAN puts the magnetic metals Cr, Fe and Co too low in energy beside many of their compounds, so one that has been made can seem unstable, most of all where that element is among its competing phases.", "r²SCAN can give a metal moments that are too large, or that the real one lacks, and can choose the wrong order."], "structure": {"cell": {"a": 3.504, "b": 10.471, "c": 3.518}, "sites": [["Co", "2a", 0, 0, 0], ["Co", "4i", 0, 0.3336, 0], ["Co", "4j", 0, 0.1668, 0.5], ["Ni", "2c", 0.5, 0, 0.5]], "relaxed_in": "r²SCAN", "starting_structure": "a calculated one from the Alexandria database"}, "values": {"plasma_frequency_eV": 7.07, "rms_fermi_velocity_1e5_m_per_s": 5.01, "resistivity_times_mean_free_path_1e-16_ohm_m2": 6.84, "lowest_plasma_frequency_eV": 7.04, "highest_plasma_frequency_eV": 7.1, "resistivity_times_mean_free_path_along_best_axis_1e-16_ohm_m2": 6.38, "resistivity_times_mean_free_path_along_worst_axis_1e-16_ohm_m2": 7.61, "spin_polarisation_of_current_percent": 56}, "ground_state": {"method": "r²SCAN", "program": "dft", "energy_above_hull_meV_per_atom": 20, "magnetic_order": "ferromagnetic"}, "notes_on_the_results": {"notes": ["The plasma frequency is 7.10 eV along b, 7.06 along c and 7.04 along a, with a root mean square of 7.07.", "The resistivity times λ is 6.38 × 10⁻¹⁶ Ω m² along c, 6.65 along a and 7.61 along b, with a harmonic mean of 6.84.", "The mean plasma frequency is 6.24 eV for the majority spin and 3.32 eV for the minority spin, which add in squares. In these sums the two spins have 0.13 and 0.69 states per eV and atom, with root-mean-square velocities of 11.2 and 2.56 × 10⁵ m/s. With one relaxation time, the current's spin polarisation is 56%, in favour of the majority spin."]}, "run_times": {"this_property": ["r²SCAN single point with band energies, 3 runs (6 atoms, 1,344 k-points, spin-polarised): from 18 s (bands at 320 k-points) to 22 s (bands at 516 k-points) on 16 vCPUs (AMD EPYC), summing to 59 s.", "BoltzTraP2, band interpolation and Boltzmann transport, 2 runs (6 atoms, 18 bands): 20 s (516 irreducible k-points) and 27 s (216 irreducible k-points) on 4 vCPUs (AMD EPYC).", "Together these used 19 vCPU-minutes."]}}